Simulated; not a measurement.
{"formula": "Sr2GaBiP", "space_group": "P2_1/m", "property": "orbital make-up of the electronic states", "method": {"name": "r²SCAN+rVV10, with Löwdin's projections of the states", "program": "our DFT code", "known_error": "In our tests on 61 crystals, our DFT code and VASP agreed within 0.05 eV on a centre and 1 point on a share nine times in ten, but another choice of orbitals often changes a share by 10 to 60% of itself, and typically moves a centre by 0.1 eV, or by 0.3 for an early metal's d and 0.7 for a metal's p."}, "notes": ["Our DFT code projects the states on free atoms' orbitals, made orthogonal by Löwdin's method, and our own script averages over energy, so counts and shares are approximate.", "A shell's centre is the mean energy of the middle 80% of its filled states, over all its element's atoms, and its marks are the means around their 10% and 90% points. Its count includes its share of the bonds, so a formally empty shell has one too.", "Energies are from the Fermi level, and states are counted down to −17 eV. A shell may have gaps between its marks, so its centre is a mean and needn't be a level. Weight in a distant band can pull a mark far out, and the centre too.", "Densities of states are of both spins, and are converged to about 5%, except beside narrow peaks and in dips. Those at the Fermi level are averaged over about 0.1 eV, so beside a steep edge they take in its tail.", "The rest of the states lies in shells that aren't named, such as most elements' outer s, or in no orbital, as between the atoms. Most metals' empty p shells aren't projected on, so their neighbours' counts and shares take in part of that weight.", "The empty d shell of Sr is projected on for the shares, and not for the counts.", "The d shell of Sr is wide enough to take in part of the neighbours' states, so its weight at the Fermi level can be too high.", "These states are calculated without spin–orbit coupling, which would split Bi 6p."], "values": {"filled_shells": {"Ga 4s": {"electrons_per_atom": 1.3, "centre_eV": -6.96, "lower_mark_eV": -11.3, "upper_mark_eV": -3.5}, "Ga 4p": {"electrons_per_atom": 2.4, "centre_eV": null, "lower_mark_eV": null, "upper_mark_eV": -0.4}, "Bi 6s": {"electrons_per_atom": 1.7, "centre_eV": -11.21, "lower_mark_eV": -11.7, "upper_mark_eV": -7.5}, "Bi 6p": {"electrons_per_atom": 4.0, "centre_eV": -2.49, "lower_mark_eV": -5.0, "upper_mark_eV": -1.4}, "P 3p": {"electrons_per_atom": 4.5, "centre_eV": -2.46, "lower_mark_eV": -4.5, "upper_mark_eV": -1.4}}, "states_at_the_fermi_level_per_eV_per_atom": 0.41, "mean_states_per_eV_per_atom_in_ranges_from_the_fermi_level": {"−1.5 to 0 eV": 0.22, "−0.3 to 0 eV": 0.4, "0 to 0.3 eV": 0.36, "0 to 1.5 eV": 0.35}, "shares_at_the_fermi_level_percent": {"Sr 4d": 34, "Ga 4p": 24, "Bi 6p": 17, "P 3p": 11, "Ga 4s": 6, "Bi 6s": 2, "the rest": 7}, "states_at_the_fermi_level_per_eV_per_atom_of_its_element": {"Sr 4d": 0.35, "Ga 4s": 0.12, "Ga 4p": 0.49, "Bi 6s": 0.034, "Bi 6p": 0.35, "P 3p": 0.22}}, "structure": {"cell": {"a": 7.42, "b": 4.454, "c": 9.801, "beta": 107.38}, "sites": [["Sr", "2e", 0.2217, 0.25, 0.3912], ["Sr", "2e", 0.2311, 0.25, 0.9805], ["Ga", "2e", 0.5094, 0.25, 0.7805], ["Bi", "2e", 0.7141, 0.25, 0.3163], ["P", "2e", 0.8285, 0.25, 0.8188]], "relaxed_in": "r²SCAN+rVV10", "starting_structure": "a calculated one from the Alexandria database"}, "ground_state": {"method": "r²SCAN+rVV10", "program": "our DFT code", "energy_above_hull_meV_per_atom": 78, "magnetic_order": "none"}, "notes_on_the_results": {"notes": ["Part of Ga 4p lies far down, among the s bands, which pull its lower mark down to −10.7 eV, and can pull its centre too, which comes out at −3.55 eV, so neither is given as a value.", "Within 1.5 eV of the Fermi level the density of states, per eV and atom and averaged over about 0.1 eV, is highest (0.76) at the lower end of that range. Within 1.5 eV of the Fermi level it is lowest (0.014) at −0.80 eV."]}, "run_times": {"this_property": ["Our DFT code, r²SCAN+rVV10 single point with density of states, 2 runs (10 atoms, 160 k-points, 1,050-point k-mesh for the density of states): 46 to 48 s each on 16 vCPUs (AMD EPYC).", "Of these, the runs added for the analysis of the shells (methods run: r²SCAN+rVV10) used 12 vCPU-minutes.", "Of these, the runs added for the analysis of the Fermi level (methods run: r²SCAN+rVV10) used 13 vCPU-minutes.", "A calculation may also rest on runs that weren't added for it."]}}